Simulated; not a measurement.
{"formula": "Ca8AsP3I4", "space_group": "R-3m", "property": "point defect", "of": {"defect": "O on I's site", "site": ["I", "9d", 0.5, 0, 0.5]}, "method": {"name": "r²SCAN+rVV10 supercell at one k-point, searched from several starting structures in PBEsol, corrected for its size, and set against HSE06's band edges", "program": "VASP 6.6.1, with our DFT code for the band edges and the permittivity, and pydefect 0.10.1 for the correction", "known_error": "Twenty-four acceptors' levels were 0.26 eV from measured ones on average, and mostly too deep, and localised holes were up to 0.8 eV too deep; formation energies were 0.5 eV off for Schottky and Frenkel pairs, nearly all in halides, and a like calculation of neutral oxygen vacancies was 0.8 eV off."}, "notes": ["Charges from +1 to −1 were calculated, in a supercell of 64 atoms whose images lie 12.4 Å apart. There, at one mean-value k-point, away from Γ, VASP relaxed eleven defect structures with PBEsol, and then, with r²SCAN+rVV10, the best at each charge that the defect held. A relaxation stops, often at its first step in the second functional, once it is predicted to gain under 4 meV more in the first or 8 meV in the second, and that gain is counted. One that runs out of steps may have up to 50 meV left. The size correction (after Kumagai and Oba) uses a static permittivity of 9.9 to 11.7 by axis. Of two sites it is on the one that is lowest at a charge of −1, by 0.14 eV in PBEsol. Its other charges were started only there, and on another site its levels may differ.", "I₂ and O₂ are taken as no richer than at 1000 K and 1 bar, and all else is at 0 K.", "Only the nearest neighbours are listed, so longer bonds may be left out.", "The remaining notes are on the crystal's structure and ground state.", "The gap in r²SCAN+rVV10 is typically 20 to 30% too narrow, by our tests."], "caution": "Some of these results are doubtful; see the notes after them.", "values": {"host_band_gap_eV": 2.27, "stable_charges": [0, -1], "further_charges_may_be_stable": true, "transition_levels": [{"charges": "0/-1", "above_valence_band_eV": 0.62, "below_conduction_band_eV": 1.65, "kind": "hole localised at the defect"}], "formation_energy_with_fermi_level_at_valence_band_top_eV": {"0": 2.98, "-1": 3.59}, "formation_energy_with_fermi_level_in_mid_gap_eV": 2.46, "growth_for_these_energies": {"favours_the_defect": "most", "chemical_potentials_from_elements_at_0_K_eV": {"O": -4.47, "I": -1.92}, "in_equilibrium_with": ["solid Ca₂PI from the Materials Project", "solid CaO from the Materials Project", "solid CaP from the Materials Project"]}, "unpaired_electrons": {"0": 1, "-1": 0}}, "structure": {"cell": {"a": 8.6, "c": 22.118}, "sites": [["Ca", "6c", 0, 0, 0.2697], ["Ca", "18h", 0.1648, 0.8352, 0.6026], ["As", "3a", 0, 0, 0], ["P", "9e", 0.5, 0, 0], ["I", "3b", 0, 0, 0.5], ["I", "9d", 0.5, 0, 0.5]], "relaxed_in": "r²SCAN+rVV10", "starting_structure": "a calculated one from the Alexandria database"}, "ground_state": {"method": "r²SCAN+rVV10", "program": "our DFT code", "energy_above_hull_meV_per_atom": 1, "magnetic_order": "none"}, "notes_on_the_results": {"notes": ["Aligned by the mean electrostatic potential, HSE06's valence-band top lies 0.25 eV below r²SCAN+rVV10's, and its conduction-band bottom 0.19 eV above r²SCAN+rVV10's, whose gap is 1.83 eV with the supercell's settings. These values leave out spin–orbit coupling, which narrows the ground state's gap by 0.06 eV. Unless it is said below, a deep level stays put while those edges move, so its depth changes by that edge's shift.", "At the level (0/−1) the hole is localised on a single As (one with 6 Ca neighbours). Its energy is taken from the orbital that it empties, in the distorted cell with that orbital filled, since r²SCAN would spread it out, and moves with the valence-band top from r²SCAN to HSE06. In our tests holes that spread this far over their neighbours came out 0.2 to 0.3 eV too deep in a cell of the usual size. It isn't known whether the defect can turn positive, since no starting structure put a second hole into the first one's distortion.", "At a charge of −1, it has 3 Ca at 2.19 Å, where I had 6 Ca at 3.37 Å (of which 3 Ca are now 4.45 Å away), and lies 1.3 Å off the site. At a charge of 0 the defect has the localised hole. 38% of its orbital is on one As, with 27% in all on two P nearby. The As's 6 bonds to Ca, of 2.81 to 2.91 Å, lengthen by 0.07 Å.", "The following capture's numbers are only for information, and aren't settled, since the carrier is loosely trapped, and in GaN such a one's emission came out 0.8 eV too low. At a charge of 0 the defect can capture an electron from the conduction-band bottom, which frees 1.65 eV. The atoms then move, by 2.1 amu^½ Å in mass-weighted distance, and give 0.33 eV to phonons, so the emission peaks at 1.32 eV. Of that relaxation, 0.14 eV is the correction for the cell's size, mostly for the ions' polarisation beyond it. The motion and its forces are only those within the cell. By the forces that set off that motion, the phonons' mean energy is 30 meV, and so the Huang–Rhys factor is 11. That makes the band 0.23 eV wide at half its height in the cold, and 0.32 eV at 300 K. The two states' parabolas cross 1.3 eV up, which is the classical barrier to capture without light. Any error in HSE06's gap passes into these energies."]}, "run_times": {"this_property": ["Our DFT code, r²SCAN single point, 2 runs (16 atoms): 11 s (25 k-points) and 24 s (108 k-points) on 4 vCPUs (Intel Xeon).", "Our DFT code, r²SCAN single point with band energies (16 atoms, 25 k-points, bands at 35 k-points): 10 s on 16 vCPUs (Intel Xeon).", "Our DFT code, r²SCAN single point with band energies, 2 runs (16 atoms): 10 s (25 k-points, bands at 3 k-points) and 22 s (50 k-points, bands at 4 k-points) on 4 vCPUs (Intel Xeon).", "Our DFT code, HSE06 single point (16 atoms, 25 k-points): 54 s on 16 vCPUs (Intel Xeon).", "Our DFT code, r²SCAN DFPT Γ-point phonons, permittivity and Born charges with their ground state (16 atoms, 50 k-points, further k-points of its own for the field's response): 1.8 min on 16 vCPUs (Intel Xeon).", "pydefect, finite-size charge corrections, 13 runs: 2 to 3 s each on 4 vCPUs, summing to 27 s.", "Its runs, timed or not, include those on the perfect crystal, and any on an element, but not those behind its hull of competing phases."]}}